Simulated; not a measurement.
{"formula": "La2Si3O9", "space_group": "C2/m", "property": "band gap", "method": {"name": "HSE06, without phonons or spin–orbit coupling, but for the values that name the coupling", "program": "dft"}, "notes": ["Coordinates of k are in the reciprocal axes of the conventional cell."], "caution": "The crystal's structure or ground state is in some doubt; see the notes after the results.", "values": {"band_gap_eV": 6.39, "gap_type": "direct", "valence_top_at": "zone-boundary point k = (1, 0, 0)", "conduction_bottom_at": "zone-boundary point k = (1, 0, 0)", "least_direct_gap_eV": 6.39, "band_gap_with_spin_orbit_eV": 6.38}, "structure": {"cell": {"a": 16.621, "b": 5.489, "c": 7.393, "beta": 111.34}, "sites": [["La", "4i", 0.1135, 0, 0.7141], ["La", "4i", 0.2102, 0, 0.3296], ["Si", "4g", 0, 0.2367, 0], ["Si", "4i", 0.3314, 0, 0.9566], ["Si", "4i", 0.4316, 0, 0.5732], ["O", "4h", 0, 0.2976, 0.5], ["O", "4i", 0.0222, 0, 0.1703], ["O", "4i", 0.2636, 0, 0.7375], ["O", "4i", 0.2877, 0, 0.1155], ["O", "4i", 0.4761, 0, 0.8238], ["O", "8j", 0.1083, 0.2541, 0.0134], ["O", "8j", 0.1436, 0.2792, 0.4876]], "relaxed_in": "r²SCAN", "starting_structure": "a calculated one from the Alexandria database"}, "ground_state": {"method": "r²SCAN", "program": "dft", "energy_above_hull_meV_per_atom": 71, "band_gap_eV": 5.13, "magnetic_order": "none"}, "notes_on_the_results": {"notes": ["The gap with spin–orbit coupling is HSE06's, less the 0.01 eV that the coupling takes from the gap in r²SCAN on this structure.", "The remaining notes are on the crystal's structure and ground state.", "Another structure of this formula, one from the Materials Project in space group P6_3/m, lies 29 meV per atom below the crystal."], "on_the_method": {"known_error": "In our tests on 19 crystals other than halides to which it gave over 6 eV, HSE06 missed the measured gap, mostly an edge of absorption, by 0.65 eV on average, and was usually too narrow."}}, "run_times": {"this_property": ["HSE06 single point with band energies (28 atoms, 16 k-points, bands at 2 k-points): 73 s on 16 vCPUs (AMD EPYC).", "r²SCAN+SOC single point with band energies (28 atoms, 36 k-points, with a search for the band edges): 9.2 min on 16 vCPUs (AMD EPYC).", "Together these used 2.8 vCPU-hours.", "Of these, the runs added for a study of the band edges with spin–orbit coupling used 2.5 vCPU-hours."]}}